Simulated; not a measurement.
{"formula": "Ba2ScO3F", "space_group": "I4mm", "property": "point defect", "of": {"defect": "Mg on Sc's site"}, "method": {"name": "r²SCAN supercell at one k-point, searched from several starting structures in PBEsol, corrected for its size, and set against HSE06's band edges", "program": "VASP 6.6.1, with our DFT code for the band edges and the permittivity, and pydefect 0.10.1 for the correction", "known_error": "Twenty-four acceptors' levels were 0.26 eV from measured ones on average, and mostly too deep; formation energies were 0.5 eV off for Schottky and Frenkel pairs, nearly all in halides, and a like calculation of neutral oxygen vacancies was 0.8 eV off."}, "notes": ["Charges from +1 to −1 were calculated, in a supercell of 63 atoms whose images lie 11.1 Å apart. There, at one mean-value k-point, away from Γ, VASP relaxed eight defect structures with PBEsol, and then, with r²SCAN, the best at each charge that the defect held. A relaxation stops, often at its first step in the second functional, once it is predicted to gain under 4 meV more in the first or 8 meV in the second, and that gain is counted. One that runs out of steps may have up to 50 meV left. The size correction (after Kumagai and Oba) uses a static permittivity of 12 to 21 by axis.", "Only the nearest neighbours are listed, so longer bonds may be left out.", "The remaining notes are on the crystal's structure and ground state.", "The gap in r²SCAN is typically 20 to 30% too narrow, by our tests."], "caution": "Some of these results are doubtful; see the notes after them.", "structure": {"cell": {"a": 4.148, "c": 13.523}, "sites": [["Ba", "2a", 0, 0, 0], ["Ba", "2a", 0, 0, 0.275], ["Sc", "2a", 0, 0, 0.6258], ["O", "2a", 0, 0, 0.4764], ["O", "4b", 0, 0.5, 0.1447], ["F", "2a", 0, 0, 0.8036]], "relaxed_in": "r²SCAN", "starting_structure": "a calculated one from the Materials Project"}, "values": {"stable_charges": null, "transition_levels": null, "formation_energy_with_fermi_level_at_valence_band_top_eV": null, "formation_energy_with_fermi_level_in_mid_gap_eV": null}, "ground_state": {"method": "r²SCAN", "program": "our DFT code", "energy_above_hull_meV_per_atom": 0, "magnetic_order": "none"}, "notes_on_the_results": {"notes": ["The band edges are HSE06's, by our DFT code, 5.0 eV apart. Aligned by the mean electrostatic potential, HSE06's valence-band top lies 0.72 eV below r²SCAN's, and its conduction-band bottom 0.35 eV above r²SCAN's, whose gap is 3.97 eV with the supercell's settings. Unless it is said below, a deep level stays put while those edges move, so its depth changes by that edge's shift.", "The defect's levels aren't settled, since at a charge of +1 a run didn't finish or didn't settle.", "The study goes on without counting those runs of the defect, so none of the numbers below is settled. That leaves no calculated state at a charge of +1, though one there may be stable. It may lie far lower, so any formation energy below may be far too high, and any charge beyond those that were calculated is a guess. As the Fermi level rises through the gap, the defect's charge goes from 0 to −1. (0/−1) lies 0.97 eV above the valence-band top and 4.06 eV below the conduction-band bottom: its hole traps itself on a single O (one with 5 Ba and 1 Mg neighbours). That comes from the closed shell's own orbital, counted from the band edge, which avoids the self-interaction that spreads such a carrier. This level moves with that edge, so HSE06's shift is no part of its depth.", "At a charge of −1, it has 5 O at 2.08 to 2.11 Å and 1 F at 2.39 Å, where Sc had 5 O at 2.02 to 2.09 Å and 1 F at 2.40 Å. At a charge of 0 the defect has the trapped hole. 69% of its orbital is on one O, with 18% on another O nearby. The first O's bond to Mg, of 2.11 Å, lengthens by 0.06 Å, and its 5 bonds to Ba, of 2.65 to 2.86 Å, change by between −0.02 and +0.20 Å.", "Formation energy, not settled: −0.68 eV with the Fermi level in mid-gap (0.86 eV at the valence-band top and −3.20 eV at the conduction-band bottom), under the conditions of growth that favour the defect most, with chemical potentials, counted from the elements at 0 K, of −4.85 eV for Mg and −8.61 eV for Sc, in equilibrium with O₂ gas at 1000 K and 1 bar, solid BaO from the Materials Project, solid BaF₂ from the Materials Project and solid MgO from the Materials Project. Where the energy is below zero, the defect would form until it had moved the Fermi level.", "At a charge of 0 the defect can capture an electron from the conduction-band bottom, which frees 4.06 eV. Its luminescence isn't settled, since its levels aren't, so these numbers are only for information. The atoms then move, by 2.9 amu^½ Å in mass-weighted distance, and give 0.97 eV to phonons, so the emission peaks at 3.10 eV. Of that relaxation, 0.37 eV is the correction for the cell's size, mostly for the ions' polarisation beyond it. The motion and its forces are only those within the cell. By the forces that set off that motion, the phonons' mean energy is 43 meV, and so the Huang–Rhys factor is 22. That makes the band 0.48 eV wide at half its height in the cold, and 0.58 eV at 300 K. The two states' parabolas cross 2.5 eV up, which is the classical barrier to capture without light. Any error in HSE06's gap passes into these energies.", "At a charge of +1 at least one starting structure didn't settle, or rearranged the whole cell, and is left out.", "Another form of this crystal is 4 meV per atom lower, so this one may be unstable to a distortion that this supercell can't hold."]}, "run_times": {"this_property": ["Our DFT code, r²SCAN single point (7 atoms, 72 k-points): 5 s on 4 vCPUs (Intel Xeon).", "Our DFT code, HSE06 single point with band energies (7 atoms, 75 k-points, bands at 2 k-points): 17 s on 16 vCPUs (Intel Xeon).", "Our DFT code, r²SCAN single point with band energies (7 atoms, 147 k-points, bands at 4 k-points): 5 s on 4 vCPUs (Intel Xeon).", "Our DFT code, r²SCAN DFPT Γ-point phonons, permittivity and Born charges with their ground state (7 atoms, 72 k-points, further k-points of its own for the field's response): 31 s on 4 vCPUs (AMD EPYC).", "pydefect, finite-size charge corrections, 13 runs: 1 to 3 s each on 4 vCPUs (AMD EPYC), summing to 29 s.", "Its runs, timed or not, include those on the perfect crystal, and any on an element, but not those behind its hull of competing phases."]}}